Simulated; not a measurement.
{"formula": "AgAl2", "space_group": "P-3m1", "property": "orbital make-up of the electronic states", "method": {"name": "r²SCAN, with Löwdin's projections of the states", "program": "our DFT code", "known_error": "In our tests on 61 crystals, our DFT code and VASP agreed within 0.05 eV on a centre and 1 point on a share nine times in ten, but another choice of orbitals often changes a share by 10 to 60% of itself, and typically moves a centre by 0.1 eV, or by 0.3 for an early metal's d and 0.7 for a metal's p."}, "notes": ["Our DFT code projects the states on free atoms' orbitals, made orthogonal by Löwdin's method, and our own script averages over energy, so counts and shares are approximate.", "A shell's centre is the mean energy of the middle 80% of its filled states, over all its element's atoms, and its marks are the means around their 10% and 90% points. Its count includes its share of the bonds, so a formally empty shell has one too.", "Energies are from the Fermi level, and states are counted down to −12 eV, or −17 for Al 3p. A shell may have gaps between its marks, so its centre is a mean and needn't be a level. Weight in a distant band can pull a mark far out, and the centre too.", "Densities of states are of both spins, and are converged to about 5%, except beside narrow peaks and in dips. Those at the Fermi level are averaged over about 0.1 eV, so beside a steep edge they take in its tail."], "caution": "Some of these results are doubtful; see the notes after them.", "values": {"filled_shells": {"Ag 4d": {"electrons_per_atom": 9.7, "centre_eV": -5.81, "lower_mark_eV": -7.1, "upper_mark_eV": -4.4}, "Al 3p": {"electrons_per_atom": 2.2, "centre_eV": -4.28, "lower_mark_eV": -8.5, "upper_mark_eV": -0.9}}, "states_at_the_fermi_level_per_eV_per_atom": 0.24, "mean_states_per_eV_per_atom_in_ranges_from_the_fermi_level": {"−1.5 to 0 eV": 0.31, "−0.3 to 0 eV": 0.25, "0 to 0.3 eV": 0.25, "0 to 1.5 eV": 0.3}, "shares_at_the_fermi_level_percent": {"Al 3p": 52, "Ag 4d": 6, "the rest": 42}, "states_at_the_fermi_level_per_eV_per_atom_of_its_element": {"Ag 4d": 0.043, "Al 3p": 0.19}}, "structure": {"cell": {"a": 2.938, "c": 6.57}, "sites": [["Ag", "1a", 0, 0, 0], ["Al", "2d", "1/3", "2/3", 0.3322]], "relaxed_in": "r²SCAN", "starting_structure": "a calculated one from the Alexandria database"}, "ground_state": {"method": "r²SCAN", "program": "our DFT code", "energy_above_hull_meV_per_atom": 4, "magnetic_order": "none"}, "notes_on_the_results": {"notes": ["Within 1.5 eV of the Fermi level the density of states, per eV and atom and averaged over about 0.1 eV, is highest (0.36) at −0.70 eV. Within 1.5 eV of the Fermi level it is lowest (0.24) at the Fermi level.", "The rest of the states lies in shells that aren't named, such as most elements' outer s, or in no orbital, as between the atoms. At the Fermi level it is so large that the named shells are a poor description. Most metals' empty p shells aren't projected on, so their neighbours' counts and shares take in part of that weight."]}, "run_times": {"this_property": ["Our DFT code, r²SCAN single point with density of states (3 atoms, 1,176 k-points, 6,760-point k-mesh for the density of states): 11 s on 4 vCPUs (AMD EPYC)."]}}